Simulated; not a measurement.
{"formula": "Sr2Rh", "space_group": "Pnma", "property": "relaxed structure and formation energy", "method": {"name": "r²SCAN", "program": "dft", "known_error": "On alloys and other crystals with few anions or none in our tests, it missed measured formation enthalpies by 0.05 eV per atom and volumes by 1.5% on average. Its competing phases and elements may have used any of our builds. Put on one zero, their energies agreed within 0.13 meV per atom in nine of ten, but about one magnetic run in fifty ended in another state."}, "notes": ["A learned potential took the relaxation's first steps, and DFT finished it. No distortion of lower symmetry was looked for, except any that an order of spins or orbitals brings, so the crystal may be unstable against one.", "The hull is built from a list of measured and predicted phases of these elements, in the same method. Most of those were relaxed by a learned potential and then loosely by DFT, which in a few left the potential's cell as it was.", "In our tests the cohesive energies of 22 transition metals missed by 0.4 eV per atom on average, and a compound carries its elements' errors in proportion.", "The states at the Fermi level are averaged over about 0.1 eV.", "A label such as Sr1 counts that element's sites, in the structure's order.", "The formation energy is relative to fcc Sr (ferromagnetic in r²SCAN, unlike the real metal; the moments lower that metal by about 8 meV per Sr atom) and fcc Rh."], "values": {"formation_energy_eV_per_atom": -0.142, "energy_above_hull_meV_per_atom": 64, "cohesive_energy_eV_per_atom": 3.15, "band_gap_eV": 0.0, "states_at_fermi_level_per_eV_per_atom": 0.59, "unenhanced_sommerfeld_coefficient_mJ_per_K2_per_mol_of_atoms": 1.4, "density_g_per_cm3": 5.12, "volume_Å3_per_atom": 30.06, "magnetic_order": "none", "dimensions_of_bonding": 3, "is_polar": false, "nearest_neighbours_Å": {"Sr–Rh": 3.07}, "neighbours": {"Sr1": "5 Rh (1 at 3.20, 2 at 3.29 and 2 at 3.66 Å) and 8 Sr at 3.66 to 4.00 Å", "Sr2": "4 Rh (2 at 3.07, 1 at 3.10 and 1 at 3.18 Å) and 8 Sr at 3.64 to 3.94 Å [distorted cuboctahedron]", "Rh": "9 Sr at 3.07 to 3.66 Å"}, "lowest_mixture_of_other_formulas": [{"formula": "Sr5Rh2", "space_group": "C2/c", "share_of_atoms": 0.875, "formation_energy_eV_per_atom": -0.195, "structure_is_from": "Alexandria"}, {"formula": "SrRh2", "space_group": "Fd-3m", "share_of_atoms": 0.125, "formation_energy_eV_per_atom": -0.278, "structure_is_from": "the Materials Project"}], "energy_above_that_mixture_meV_per_atom": 64}, "structure": {"cell": {"a": 7.926, "b": 4.822, "c": 9.439}, "sites": [["Sr", "4c", 0.0227, 0.25, 0.1681], ["Sr", "4c", 0.1496, 0.25, 0.572], ["Rh", "4c", 0.251, 0.25, 0.8889]], "relaxed_in": "r²SCAN", "before_relaxation": {"source": "a calculated one from the Alexandria database", "space_group": "Pnma", "cell": {"a": 7.995, "b": 4.801, "c": 9.565}, "sites": [["Sr", "4c", 0.023, 0.25, 0.1685], ["Sr", "4c", 0.1496, 0.25, 0.5693], ["Rh", "4c", 0.2522, 0.25, 0.8834]]}}, "notes_on_the_results": {"notes": ["Another structure of this formula, one built by analogy with a form of Mg₂Rh, in space group I4/mmm, lies 16 meV per atom above the crystal.", "The relaxed crystal is itself among the listed phases, one from Alexandria.", "No lower state came from starting with parallel or opposed spins."]}, "run_times": {"relaxation_and_ground_state": ["The learned potential PET-MAD, first guess at the structure, which DFT may not use (12 atoms): 14 s on 4 vCPUs (Intel Xeon).", "r²SCAN single point, 8 runs (12 atoms): from 22 s (96 k-points, light settings) to 35 s (96 k-points, spin-polarised, light settings) on 4 vCPUs (Intel Xeon), summing to 4.0 min.", "r²SCAN single point, 3 runs (12 atoms): from 10 s to 21 s (both of those: 96 k-points, spin-polarised, light settings) on 16 vCPUs, summing to 44 s.", "r²SCAN relaxation (12 atoms, 108 k-points, 5 steps): 13 s on 16 vCPUs (Intel Xeon).", "r²SCAN single point with band energies (12 atoms, 144 k-points, bands at 135 k-points): 15 s on 16 vCPUs (Intel Xeon).", "Together these used 36 vCPU-minutes."]}}